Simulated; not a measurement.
{"formula": "CaSnSiO5", "space_group": "C2/c", "property": "the elastic constants, and the bulk, shear and Young's moduli", "method": {"name": "small strains, starting from the crystal as relaxed in MS2", "program": "VASP 6.6.1", "run_in": "MS2", "as_run": ["VASP strained the relaxed crystal, in MS2."], "in_general": "The cell is strained slightly along each independent direction, its atoms are relaxed, and the elastic constants are read from the stresses, in the ground state's own method and magnetic order. The moduli are Hill's means for a dense polycrystal at 0 K. They say how a perfect crystal gives at first, and nothing of when it yields or breaks. Our DFT code, VASP or ABINIT gives the forces and stresses, and our own scripts fit the constants to them. Outside our DFT code they also relax the atoms, and they correct VASP's stress for its cutoff."}, "notes": ["VASP strained the relaxed crystal, in MS2."], "caution": "Some of these results are doubtful; see the notes after them.", "structure": {"cell": {"a": 6.709, "b": 8.927, "c": 7.181, "beta": 113.47}, "sites": [["Ca", "4e", 0, 0.3385, 0.25], ["Sn", "4a", 0, 0, 0], ["Si", "4e", 0, 0.6818, 0.25], ["O", "4e", 0, 0.0895, 0.25], ["O", "8f", 0.1112, 0.2134, 0.6292], ["O", "8f", 0.1735, 0.4329, 0.9135]], "relaxed_in": "MS2", "starting_structure": "a measured one from the Crystallography Open Database"}, "values": {"bulk_modulus_in_GPa": null, "shear_modulus_in_GPa": null, "Young's_modulus_in_GPa": null}, "notes_on_the_results": {"notes": ["Stiffness: a strain of about 1% moves atoms by up to 0.24 Å, too far for the stresses to be taken as linear in it, so there are no reliable elastic constants. The crystal is very soft along that motion, or unstable. Atoms of the site Ca move furthest, one of them roughly along c, under the strain ε₅ = −1.5%, ε₆ = +1.5% (x along a and y in the plane of a and b).", "A linear fit to the stresses all the same gives, in GPa, C₁₁ = 178, C₁₂ = 65.3, C₁₃ = 58.1, C₂₂ = 301, C₂₃ = 93.1, C₃₃ = 196, C₄₄ = 37.5, C₅₅ = 78.9, C₆₆ = 12.4, C₁₅ = 36.9, C₂₅ = 3.1, C₃₅ = −12.6, C₄₆ = 36.4 (atoms relaxed under strains of about 1%, x along a and y in the plane of a and b). By those the crystal would be mechanically unstable. These numbers may be far off, and don't count as results."]}, "run_times": {"this_calculation": ["The learned potential PET-OMat, finite-difference Hessian to precondition DFT's relaxation, 8 runs (16 atoms): 14 to 15 s each on 4 vCPUs (AMD EPYC), summing to 1.9 min.", "VASP, MS2 relaxation in a fixed cell for the elastic constants, 8 runs (16 atoms, 100 k-points): from 6.4 min (3 steps) to 2.6 h (11 steps) on 16 vCPUs (AMD EPYC), summing to 4.8 h.", "Together these used 77 vCPU-hours."]}}